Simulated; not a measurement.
{"formula": "C14H17N3O2", "space_group": "C2", "property": "relaxed structure and formation energy", "method": {"name": "r²SCAN+rVV10", "program": "dft", "known_error": "On molecular and organic crystals with hydrogen in our tests, none with a Hubbard U, it put 14 formation energies 0.1 eV per atom below their measured enthalpies, and made volumes 5% too small, on average. Its competing phases and elements may have used any of our builds. Put on one zero, their energies agreed within 0.13 meV per atom in nine of ten, but about one magnetic run in fifty ended in another state."}, "notes": ["The hull is built from a list of measured and predicted phases of these elements, in the same method. Most of those were relaxed by a learned potential and then loosely by DFT, which in a few left the potential's cell as it was.", "The formation energy leaves out zero-point energy, which matters with so much hydrogen.", "The cohesive energy is relative to free atoms, and not to free molecules.", "An organic compound can lie far above the hull and still keep, since its bonds change only over high barriers.", "The groups are judged by their atoms' distances, and leave out bonds to metals.", "A label such as C1 counts that element's sites, in the structure's order.", "The formation energy is relative to graphite, H₂ molecules, O₂ molecules and N₂ molecules.", "Our list of phases has no other structure of this formula, so none was compared.", "In a crystal of molecules, the gap in r²SCAN+rVV10 was typically 35 to 45% narrower than by G₀W₀ in our tests."], "values": {"formation_energy_eV_per_atom": -0.11, "energy_above_hull_meV_per_atom": 228, "cohesive_energy_eV_per_atom": 4.77, "band_gap_eV": 3.41, "gap_is_direct": true, "least_direct_gap_eV": 3.41, "density_g_per_cm3": 1.33, "volume_Å3_per_atom": 9.02, "magnetic_order": "none", "covalent_groups_of_non_metals_per_formula_unit": {"C14H17N3O2": 1}, "dimensions_of_bonding": 0, "is_polar": true, "nearest_neighbours_Å": {"H–O": 0.98, "C–H": 1.08, "N–N": 1.13, "C–O": 1.22, "C–C": 1.39}, "neighbours": {"C1, C2, C3 and C5": "1 H at 1.08 to 1.09 Å and 2 C at 1.39 to 1.40 Å (C–C–C 120 to 121°)", "C4": "2 C at 1.40 Å and 1 N at 1.42 Å", "C6": "3 C (1 at 1.39, 1 at 1.40 and 1 at 1.51 Å)", "C7": "3 H (2 at 1.09 and 1 at 1.10 Å) and 1 C at 1.52 Å", "C8, C9 and C13": "2 H at 1.09 to 1.10 Å (106 to 109° apart) and 2 C at 1.50 to 1.54 Å (C–C–C 110 to 113°)", "C10": "1 H at 1.09 Å, 1 O at 1.43 Å and 2 C at 1.51 and 1.54 Å", "C11 and C12": "1 H at 1.09 to 1.10 Å and 3 C at 1.52 to 1.54 Å", "C14": "1 O at 1.22 Å and 2 C at 1.50 and 1.52 Å", "H1, H2, H3, H4, H5, H6, H7, H8, H9, H10, H11, H12, H13, H14, H15 and H16": "1 C at 1.08 to 1.10 Å", "H17": "1 O at 0.98 Å, facing 1 O at 1.88 Å (O–H···O 158°)", "O1": "1 C at 1.22 Å", "O2": "1 H at 0.98 Å and 1 C at 1.43 Å", "N1": "1 N at 1.13 Å", "N2": "2 N at 1.13 and 1.23 Å (172° apart)", "N3": "1 N at 1.23 Å and 1 C at 1.42 Å (N–N–C 119°)"}, "lowest_mixture_of_other_formulas": [{"formula": "NH3·H2O", "space_group": "Pbca", "share_of_atoms": 0.389, "formation_energy_eV_per_atom": -0.675}, {"formula": "C", "share_of_atoms": 0.361}, {"formula": "CH4", "space_group": "I-43m", "share_of_atoms": 0.139, "formation_energy_eV_per_atom": -0.258, "structure_is_from": "the Materials Project"}, {"formula": "NH3", "space_group": "P2_13", "share_of_atoms": 0.111, "formation_energy_eV_per_atom": -0.365, "structure_is_from": "the Materials Project"}], "energy_above_that_mixture_meV_per_atom": 228}, "structure": {"cell": {"a": 20.209, "b": 5.174, "c": 14.283, "beta": 119.57}, "sites": [["C", "4c", 0.0218, 0, 0.235], ["C", "4c", 0.0205, 0.365, 0.8845], ["C", "4c", 0.0358, 0.1858, 0.177], ["C", "4c", 0.0487, 0.9918, 0.7692], ["C", "4c", 0.091, 0.351, 0.8906], ["C", "4c", 0.107, 0.1632, 0.8346], ["C", "4c", 0.1626, 0.9904, 0.52], ["C", "4c", 0.1607, 0.2757, 0.6604], ["C", "4c", 0.175, 0.6816, 0.1949], ["C", "4c", 0.1862, 0.1486, 0.8484], ["C", "4c", 0.1984, 0.3517, 0.7797], ["C", "4c", 0.2015, 0.0528, 0.6396], ["C", "4c", 0.2145, 0.6179, 0.3157], ["C", "4c", 0.2171, 0.8948, 0.1759], ["H", "4c", 0.01, 0.5131, 0.9291], ["H", "4c", 0.0654, 0.8607, 0.284], ["H", "4c", 0.0898, 0.1886, 0.1779], ["H", "4c", 0.1019, 0.9554, 0.4884], ["H", "4c", 0.1011, 0.2251, 0.6308], ["H", "4c", 0.1355, 0.4846, 0.9421], ["H", "4c", 0.1158, 0.7388, 0.1631], ["H", "4c", 0.1604, 0.4441, 0.6135], ["H", "4c", 0.1676, 0.1519, 0.4744], ["H", "4c", 0.175, 0.5345, 0.7887], ["H", "4c", 0.1766, 0.5098, 0.1512], ["H", "4c", 0.1873, 0.8187, 0.5046], ["H", "4c", 0.1848, 0.4574, 0.3293], ["H", "4c", 0.1982, 0.8814, 0.6823], ["H", "4c", 0.1965, 0.9549, 0.8275], ["H", "4c", 0.2101, 0.7849, 0.3598], ["H", "4c", 0.2439, 0.0499, 0.9992], ["O", "4c", 0.1871, 0.097, 0.1316], ["O", "4c", 0.2422, 0.2017, 0.9574], ["N", "4c", 0.0227, 0.4914, 0.3992], ["N", "4c", 0.0163, 0.6504, 0.6542], ["N", "4c", 0.0645, 0.8131, 0.7076]], "relaxed_in": "r²SCAN+rVV10", "before_relaxation": {"source": "a measured one from the Crystallography Open Database", "space_group": "C2", "cell": {"a": 20.562, "b": 5.409, "c": 14.346, "beta": 117.86}, "sites": [["C", "4c", 0.0163, 0, 0.2281], ["C", "4c", 0.023, 0.3479, 0.8868], ["C", "4c", 0.0299, 0.1794, 0.1717], ["C", "4c", 0.053, 0.9867, 0.7763], ["C", "4c", 0.0919, 0.332, 0.8926], ["C", "4c", 0.1083, 0.1498, 0.8386], ["C", "4c", 0.1614, 0.9944, 0.5223], ["C", "4c", 0.1622, 0.2591, 0.6658], ["C", "4c", 0.1807, 0.6569, 0.1997], ["C", "4c", 0.1857, 0.1357, 0.8506], ["C", "4c", 0.1986, 0.3268, 0.7828], ["C", "4c", 0.1997, 0.044, 0.6411], ["C", "4c", 0.2184, 0.5999, 0.3165], ["C", "4c", 0.2199, 0.8644, 0.179], ["H", "4c", 0.0128, 0.4727, 0.9226], ["H", "4c", 0.0529, 0.8883, 0.2691], ["H", "4c", 0.0756, 0.1862, 0.1733], ["H", "4c", 0.1101, 0.9638, 0.4987], ["H", "4c", 0.1111, 0.216, 0.6429], ["H", "4c", 0.128, 0.4455, 0.9336], ["H", "4c", 0.1299, 0.7023, 0.1768], ["H", "4c", 0.1628, 0.4026, 0.6257], ["H", "4c", 0.1669, 0.1357, 0.4862], ["H", "4c", 0.1777, 0.4844, 0.7898], ["H", "4c", 0.1814, 0.5118, 0.1604], ["H", "4c", 0.1832, 0.8525, 0.5077], ["H", "4c", 0.1946, 0.4586, 0.3293], ["H", "4c", 0.1949, 0.8962, 0.6768], ["H", "4c", 0.1946, 0.9696, 0.8317], ["H", "4c", 0.2128, 0.7399, 0.3544], ["H", "4c", 0.2379, 0.0937, 0.9948], ["O", "4c", 0.1901, 0.0571, 0.1387], ["O", "4c", 0.2389, 0.1895, 0.957], ["N", "4c", 0.0175, 0.5198, 0.3905], ["N", "4c", 0.0216, 0.6636, 0.663], ["N", "4c", 0.0703, 0.8082, 0.7186]]}}, "measured": ["Measured at 298 K: a = 20.562 Å, b = 5.409 Å, c = 14.346 Å and β = 117.86° (Ramachary and Shruthi, The Journal of organic chemistry, 2016; COD 4031867). The relaxed volume is 7.9% smaller. In the measured cell, the relaxed fractional coordinates put every atom but H within 0.25 Å of its measured place, and every H within 0.33 Å. A measured place of H is often rough, above all where it was found with X-rays, which hardly see H and put it too near the atom that it is bonded to."], "notes_on_the_results": {"notes": ["DFT reaches this structure both by itself and after a learned potential has taken the relaxation's first steps. No distortion of lower symmetry was looked for, except any that an order of spins or orbitals brings, so the crystal may be unstable against one.", "Its volume ends 8% smaller than in the measured structure from which it began. The calculation leaves out thermal and zero-point expansion.", "The strongest bonds, judged by their lengths, form separate C₁₄H₁₇O₂N₃ groups, and the shortest contact between those is H–O at 1.88 Å. Between atoms other than H it is O–O at 2.81 Å.", "No moments survive from a start with parallel spins.", "The band gap is direct, at a point near k = (0.67, 0, −0.17). The valence bands are as high at Γ, to within 0.01 eV. The conduction bands are as low at the zone-boundary point k = (1, 0, −0.5), to within 0.01 eV. Here k is in the reciprocal axes of the conventional cell."]}, "run_times": {"relaxation_and_ground_state": ["The learned potential PET-MAD, first guess at the structure, which DFT may not use (72 atoms): 56 s on 4 vCPUs (AMD EPYC).", "r²SCAN+rVV10 single point, 2 runs (72 atoms, 24 k-points, spin-polarised): 31 to 51 s each on 16 vCPUs (Intel Xeon).", "r²SCAN+rVV10 relaxation, 3 runs (72 atoms): from 50 s (81 k-points, 2 steps) to 75 s (16 k-points, 14 steps) on 16 vCPUs (Intel Xeon), summing to 3.3 min.", "r²SCAN+rVV10 single point with band energies, 2 runs (72 atoms, 24 k-points): 40 s (bands at 20 k-points) and 45 s (bands at 35 k-points) on 16 vCPUs (Intel Xeon).", "Together these used 1.7 vCPU-hours."]}}